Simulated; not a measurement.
{"title": "the first reaction of F₂ near the Si–Si dimer bond of (*Ge)(*Si)(*SiF)SiF, on Si(100)-(2×1), with one F on each dimer atom", "sort": "an etchant's first reaction at a bond", "process": "chemical etching, by neutral molecules or atoms in a vacuum, with no ions, light or solvent", "equation": "the surface + F₂(g) → F (on a further Si51 and a further Si56) + F (on its neighbour Si52), with the surface's Si51–Si56 parted", "notation": "A star marks an atom that is bound to the rest of the solid, a dot a dangling bond, and (g) one molecule or atom in the gas.", "surface": "Si(100)-(2×1), with one F on each dimer atom. Ge took the place of one of the Si atoms that bind the reacting atom to the solid.", "molecules": ["F₂, fluorine"], "method": {"slab": "The slab was cut from the bulk crystal, with 7 atomic layers and an H-capped back. The lowest 2 layers and their H are held. For this record DFT relaxed all but the 32 held atoms of the slab's 80 (GeSi₅₅H₁₆F₈), in a periodic cell of 10.87 by 10.87 Å at 90° (1.18 nm²) that is 25 Å high.", "dft": "Plane-wave PAW DFT, with a cutoff of 570 eV (around which the plane waves fade out), a 2×2 mesh of k-points shifted from Γ by 0.5 and 0.5 of a step, Gaussian smearing of 0.01 eV and a dipole correction. Each gas is one molecule in a box, at the same cutoff. Structures were converged on r²SCAN+rVV10's own forces, to 0.03 eV/Å unless a doubt says otherwise, by our optimiser, in which a learned potential only chooses the next point. Each energy is then a single point with a search for lower electronic states, magnetic ones included. The values in HSE06-D3(BJ), rev-vdW-DF2 and RPBE are such single points on r²SCAN+rVV10's structures, and not those methods' own minima or saddles. RPBE has no dispersion term, so can put a state that dispersion binds, as it does a large adsorbed molecule, far too high.", "search": "Paths were searched with the potential PET-MAD (PET-MAD-S 1.6, learned from r²SCAN without spin), with D3(BJ) added. From 3 choices of reacting atoms it relaxed 80 poses with the bonds half made, tried to climb from 16 of them to saddles, and drove the bonds from 10 other starts, and found 10 paths, repeats included. The choices were of these sorts: end on; side on. 2 of the lowest paths were then tried in DFT. The record gives one that runs downhill from the gas if there is one, and otherwise the lowest, preferring those without side reactions. A lower path, or another reaction altogether, may exist. Any barrier between the gas and the path's start wasn't searched for in DFT. Beside those counts, a second search from 40 new starts, with another learned potential, offered DFT no further path. Paths that begin after some other reaction were refused. DFT also relaxed an adsorbed form that an earlier search had met on this surface, for this step or another. That gave the adsorbed complex.", "zero_point_terms": "They are harmonic, from the vibrations of 12 atoms at and around the reacting bonds, with all the others held.", "warnings": "The optimiser's points go through the program's interface for dynamics, which can warn of a trajectory's energy whenever the search jumps to an unrelated structure. A real change of electronic state at a given structure shows against its single point, and is then listed as a doubt."}, "known_errors": ["Where 17 saddles from the same search were set against experiments, mostly for small molecules on silicon and metals, r²SCAN+rVV10's energy from the gas was off by 0.38 eV on average (70% of their mean size), and too low in 16. Against seven measured activation energies of eliminations from silanes, halodisilanes and germanes in the gas, r²SCAN+rVV10 with zero-point terms was off by 0.18 eV on average (8%), and missed our mark on the changes between like reactions (0.28 eV off, or about 100% of their mean size). On those molecules ωB97M-V (7%) and CCSD(T) (5%) met our marks. The highest step of one atom's removal didn't predict the measured activation energies of eight whole etches of Si and SiO₂, and missed our mark. Three of those, all by halogens or their atoms, had a stage for which no path to a stable product was found, and the other five were off by 0.8 eV on average (about 80%).", "In a random 44 steps with a whole barrier, a harder search from another seed moved that by a mean 0.04 eV (3%), and lowered no highest saddle by over 0.05 eV, but in two it found only a barrier 0.3 or 0.5 eV (5 or 48%) higher. Of eight with a partial or stray path, it lowered one by 1.05 eV (75% of those barriers' mean). Of 11 with no barrier, it gave a saddle in one. ", "Energies are electronic ones, extrapolated to no smearing, with no zero-point, thermal or entropy terms and no spin–orbit coupling. They hold for this slab and coverage, and the slab's size wasn't varied for this case.", "Only this bond was searched, so the etchant may react more easily at another. "], "doubts": ["Some of these results are doubtful; see the notes after them."], "reacting_bonds": {"mechanism_searched": "A search for the cleavage of just this bond found no path from the whole etchant and surface. So this one asked only for one F–F bond's parting beside it, and the equation tells what followed.", "how_the_search_began": "side on", "bonds_to_break": ["F81–F82"], "pairs_that_the_search_drew_together": ["Si49–F81", "Si52–F82"], "bonds_free_to_break_or_stay": ["Si49–Si52"]}, "outcome": "No barrier was found along this path. DFT followed it downhill to the reacted state. It starts 0.14 eV below the reactants apart, with the gas's nearest atom 2.8 Å from one of the surface's. That took a rough scan of the bonds' lengths out of a shallow minimum, which rose by no more than 0.01 eV. The gas can also stay whole, as the adsorbed complex, and the barrier from that is unknown.", "values": [{"quantity": "barrier from the path's start to its end", "definition": "No saddle was found, in r²SCAN+rVV10. The other methods didn't test that.", "eV": {"r²SCAN+rVV10": 0.0}}, {"quantity": "adsorption energy", "definition": "The energy of the adsorbed complex less that of the reactants apart. It's negative where the gas binds, before it reacts. Only places near the reacting sites were searched.", "eV": {"r²SCAN+rVV10": -0.23, "HSE06-D3(BJ)": -0.02, "rev-vdW-DF2": -0.17, "RPBE": 0.18}, "agreement": "The slab's 3 methods with dispersion agree on the sign, and span 0.21 eV, or 91% of r²SCAN+rVV10's value. RPBE, without dispersion, has the opposite sign to r²SCAN+rVV10.", "zero_point_term_to_add_eV": {"r²SCAN+rVV10": 0.01}}, {"quantity": "reaction energy", "definition": "The energy of the path's end less that of the reactants apart. It's negative where the step releases energy. The product is the minimum in which this path ends, and may not be the lowest.", "eV": {"r²SCAN+rVV10": -6.79, "HSE06-D3(BJ)": -6.45, "rev-vdW-DF2": -6.42, "RPBE": -5.67}, "agreement": "The slab's 3 methods with dispersion agree on the sign, and span 0.37 eV, or 5% of r²SCAN+rVV10's value. RPBE, without dispersion, has the same sign as r²SCAN+rVV10.", "zero_point_term_to_add_eV": {"r²SCAN+rVV10": 0.05}}], "states": {"about": "All of these are r²SCAN+rVV10's, unless a key names another method. An atom's number is its place in the cell, and a bonded neighbour is any atom within about 1.3 times the sum of the covalent radii, which at a saddle can be a mere contact. Energies count from the surface before the step, with any arriving gas far away. Bader's charges are left out where their basins were doubtful, and on a slab with covalent bonds between like atoms, where their signs can mislead. Löwdin's are on another scale, and are too positive by the electrons that their orbitals miss, as their mean shows. A slab's gap and edges are those of the whole thin slab at its k-points, surface states and underside included, so they aren't the material's own. Those points omit Γ, so they can overstate even the slab's gap, and serve only to compare states. Where a molecule has no bound empty level, its LUMO is a state of its box. The dipole is the whole cell's, and is positive where its positive end is on top.", "in_order": [{"state": "the surface before the step", "is": "a minimum", "lengths_Å": {"Si49–Si52": 2.42}, "bonded_neighbours_Å": {"Si49": "F73 1.60, Si41 2.35, Si52 2.42, Ge48 2.39", "Si52": "F76 1.60, Si44 2.35, Si43 2.36, Si49 2.42"}, "loewdin_charges_e": {"Si49": 0.72, "Si52": 0.69, "mean of all atoms": 0.04}, "gap_eV": {"r²SCAN+rVV10": 1.43, "HSE06-D3(BJ)": 1.88}, "band_edges_from_the_vacuum_eV": {"r²SCAN+rVV10": {"highest_filled": -6.72, "lowest_empty": -5.29}, "HSE06-D3(BJ)": {"highest_filled": -7.09, "lowest_empty": -5.21}}, "dipole_e_Å": -1.0}, {"state": "the arriving gas", "is": "a molecule of F₂", "lengths_Å": {"F81–F82": 1.4}, "bonded_neighbours_Å": {"F81": "F82 1.40", "F82": "F81 1.40"}, "loewdin_charges_e": {"F81": 0.02, "F82": 0.02, "mean of all atoms": 0.02}, "homo_lumo_gap_eV": {"r²SCAN+rVV10": 4.73, "HSE06-D3(BJ)": 7.19}}, {"state": "the adsorbed complex", "is": "a minimum off the path, the lowest that was found with the gas whole, which may lie at another site", "energy_eV": -0.23, "lengths_Å": {"F81–F82": 1.42, "F81–Si41": 2.94, "F81–Si46": 3.06}, "bonded_neighbours_Å": {"Si41": "Si49 2.35, Si50 2.35, Si37 2.36, Si34 2.38", "Si46": "Si51 2.35, Si54 2.35, Si35 2.36, Si34 2.37", "F81": "F82 1.42", "F82": "F81 1.42"}, "loewdin_charges_e": {"Si41": -0.05, "Si46": -0.05, "F81": -0.03, "F82": 0.03, "mean of all atoms": 0.04}, "gap_eV": {"r²SCAN+rVV10": 0.47, "HSE06-D3(BJ)": 1.57}, "dipole_e_Å": -0.98}, {"state": "the path's start", "is": "a minimum", "energy_eV": -0.14, "lengths_Å": {"F81–F82": 1.4, "Si49–F81": 3.86, "Si52–F82": 3.57, "Si49–Si52": 2.42}}, {"state": "the path's end", "is": "a minimum", "energy_eV": -6.79, "lengths_Å": {"F81–F82": 2.73, "Si49–F81": 2.83, "Si52–F82": 3.9, "Si49–Si52": 2.43}, "bonded_neighbours_Å": {"Si49": "F73 1.60, Si41 2.34, Si52 2.43, Ge48 2.41", "Si52": "F76 1.61, F81 1.67, Si43 2.39, Si49 2.43, Si44 2.57", "F81": "Si52 1.67", "F82": "Si56 1.79, Si51 1.80"}, "loewdin_charges_e": {"Si49": 0.71, "Si52": 1.05, "F81": -0.51, "F82": -0.39, "mean of all atoms": 0.04}, "gap_eV": {"r²SCAN+rVV10": 1.14, "HSE06-D3(BJ)": 1.57}, "dipole_e_Å": -1.02, "other_bonds_since_the_reactants": "Si51–F82, Si52–F81 and Si56–F82 formed, and Si51–Si56 parted"}]}, "structures": {"about": "Positions in Å of the reacting groups and the atoms that hold them, with the vacuum along +z. The minima and saddles are r²SCAN+rVV10's. The slab is periodic in its plane, so two bonded atoms may be printed a cell apart.", "the path's start": "Si41 4.14 6.74 13.72; Si43 4.02 1.42 13.74; Si44 6.74 4.13 13.72; Ge48 1.40 4.03 13.77; Si49 3.26 4.95 14.96; Si51 2.22 0.49 14.94; Si52 4.95 3.22 14.94; Si56 0.49 2.17 14.96; F73 2.87 5.38 16.46; F76 5.39 2.80 16.43; F81 3.48 3.45 18.52; F82 2.72 2.64 17.67", "the path's end": "Si41 4.15 6.76 13.72; Si43 4.12 1.44 13.74; Si44 6.59 4.05 13.82; Ge48 1.48 4.11 13.76; Si49 3.30 5.03 15.04; Si51 2.56 0.13 14.87; Si52 4.75 3.10 15.34; Si56 0.17 2.52 14.92; F73 2.76 5.56 16.45; F76 5.92 2.89 16.43; F81 3.56 2.54 16.37; F82 1.31 1.27 15.48"}, "notes_on_the_results": {"doubts": ["By the path's end, Si51–Si56 parted too. The search didn't ask for that, and the energies include it."]}, "run_times": ["r²SCAN+rVV10 relaxation, with the learned potential PET-MAD choosing the steps, 7 runs (80 to 82 atoms): 39 to 212 s each on 16 vCPUs (AMD EPYC, AMD EPYC 9755, Intel Xeon).", "r²SCAN+rVV10 single point, with a search for lower electronic states, 9 runs (80 to 82 atoms): 71 to 310 s each on 16 vCPUs (AMD EPYC, AMD EPYC 9755, Intel Xeon).", "search for the step's paths with the learned potential PET-MAD and D3(BJ), 2 runs (82 atoms): 526 to 4,894 s each on 16 vCPUs (AMD EPYC).", "starts for a second search with the learned potential PET-MAD and D3(BJ), 2 runs (82 atoms): 227 to 254 s each on 8 vCPUs (AMD EPYC).", "searches for saddles and their ends with a learned potential, and not DFT, 2 runs (82 atoms): 124 to 163 s each on one shared H100.", "r²SCAN+rVV10 relaxation of a molecule in the DFT code, with the learned potential PET-MAD choosing the steps (2 atoms): 16 s on 8 vCPUs (AMD EPYC).", "r²SCAN+rVV10 single point of a molecule in the DFT code, with a search for lower electronic states (2 atoms): 18 s on 8 vCPUs (AMD EPYC).", "r²SCAN+rVV10 search for saddles and their ends in the DFT code, with the learned potential PET-MAD choosing the steps, 2 runs (82 atoms): 673 to 2,391 s each on 16 vCPUs (AMD EPYC).", "search for the lowest product with the learned potential PET-MAD and D3(BJ) (82 atoms): 143 s on 16 vCPUs (AMD EPYC).", "rev-vdW-DF2 single point of a molecule in the DFT code, with a search for lower electronic states (2 atoms): 8 s on 8 vCPUs (AMD EPYC).", "RPBE single point of a molecule in the DFT code, with a search for lower electronic states (2 atoms): 5 s on 8 vCPUs (AMD EPYC).", "HSE06-D3(BJ) single point of a molecule in the DFT code, with a search for lower electronic states (2 atoms): 14 s on 8 vCPUs (AMD EPYC).", "ωB97M-V single point of a molecule in the DFT code, with a search for lower electronic states (2 atoms): 33 s on 8 vCPUs (AMD EPYC).", "rev-vdW-DF2 single point, with a search for lower electronic states, 3 runs (80 to 82 atoms): 62 to 127 s each on 16 vCPUs (AMD EPYC 9755, Intel Xeon).", "RPBE single point, with a search for lower electronic states, 3 runs (80 to 82 atoms): 56 to 120 s each on 16 vCPUs (AMD EPYC, AMD EPYC 9755, Intel Xeon).", "HSE06-D3(BJ) single point, with a search for lower electronic states, 2 runs (80 to 82 atoms): 14 s each on one H200.", "ωB97M-V single point, with a search for lower electronic states, 2 runs (80 to 82 atoms): 34 to 38 s each on one H200.", "r²SCAN+rVV10 force constants by finite differences in the DFT code, 4 runs (80 to 82 atoms): 844 to 1,311 s each on 16 vCPUs (AMD EPYC 9755, Intel Xeon 6975P-C).", "r²SCAN+rVV10 force constants by finite differences in the DFT code (2 atoms): 20 s on 8 vCPUs (AMD EPYC).", "HSE06-D3(BJ) single point, with a search for lower electronic states (82 atoms): 17 s on one H100.", "rev-vdW-DF2 single points on 2 structures in the DFT code, with a search for lower electronic states (82 atoms): 245 s on 16 vCPUs (Intel Xeon 6975P-C).", "RPBE single points on 2 structures in the DFT code, with a search for lower electronic states (82 atoms): 129 s on 16 vCPUs (Intel Xeon 6975P-C).", "HSE06-D3(BJ) single points on 2 structures in the DFT code, with a search for lower electronic states (82 atoms): 30 s on one H100.", "search for open lines to the bond with the learned potential PET-MAD and D3(BJ) (82 atoms): 422 s on 16 vCPUs (AMD EPYC).", "search for an intact product with the learned potential PET-MAD and D3(BJ) (82 atoms): 218 s on 16 vCPUs (Intel Xeon)."]}